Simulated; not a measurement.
{"material": "ZrSe₂ on In₂Se₃-tet", "family": "stacked monolayers of unlike semiconductors", "design": {"first": "In2Se3-tet", "second": "ZrSe2"}, "what": "The band offsets of one monolayer on another. The barrier for an electron is the second sheet's conduction edge less the first's, and for a hole the first's valence edge less the second's. Where a sheet's two faces are of different elements, the one named last faces the other sheet. A polar sheet's free structure may be given either way up. No sheet's stability was tested. Structures are Cartesian, in Å.", "method": "Each free sheet is relaxed in r²SCAN+rVV10 within its structure type, after a rough relaxation in PBEsol. Its band edges against the vacuum are HSE06's, with r²SCAN's shift by spin–orbit coupling. A slightly strained common cell, relaxed in r²SCAN+rVV10, adds the dipole that joining makes. It stands for a twisted or incommensurate stack, on which the spacing and binding depend. The sheets' mixing of states and screening of each other are left out, as are excitons, and an alloy is one ordered cell. All is in VASP, without spin polarisation.", "check_against_measurements": {"summary": "No barrier for electrons was scored against a measurement in this family. Five between dichalcogenides of Mo, W or Pt were missed by 0.07 eV on average (Baranowski 2017, Li 2021, Catanzaro 2023, Zhao 2024, Zhang 2025). The one that was found for another sheet, from MoS₂ into BN, is converted from two measurements for holes that disagree (Xing 2020, Huberich 2026), and the calculation is 1.3 eV under their mean. The barrier for holes failed its check, mostly through doubtful measurements that it missed by up to 2.8 eV, as from WSe₂ into SnS₂ (Zribi 2019). It was 0.4 to 0.5 eV too small into BN from three dichalcogenides (Ulstrup 2019, Sushko 2020, Magorrian 2022), and 0.4 too large from MoSe₂ into PbI₂ (Xiao 2020). From WS₂ into GaS it is 0.97 eV, against 0.58 for stoichiometric GaS and 0.92 for a sulphur-poor film (Lu 2021). The least change below is a guess from those misses. No binding energy was checked.", "properties": {"barrier for electrons": {"bar": "unchecked", "least_change_taken_as_resolved": "0.6 eV"}}, "failed": {"barrier for holes": "an error in a change of 1.12 eV, against a bar of 0.35 and 1.07 for predicting no change, mostly through three doubtful measurements among nine"}}, "caution": "Some of these results are doubtful; see the notes after them.", "first": {"name": "In2Se3-tet", "formula": "In2Se3", "structure_type": "the polar α form, whose octahedral In is nearer the other sheet for oct, and whose tetrahedral In for tet", "edges_against_the_facing_vacuum_eV": {"r2SCAN": {"valence": -5.31, "conduction": -4.104}, "HSE06": {"valence": -5.556, "conduction": -3.999}, "HSE06_with_spin_orbit_shift": {"valence": -5.501, "conduction": -3.997}}, "edges_in_this_cell's_zone": ["Γ", "Γ"], "gap_eV": 1.504, "least_direct_gap_eV": 1.504, "vacuum_rise_from_far_to_facing_side_eV": -1.433, "before_relaxing": {"symbols": ["Se", "In", "Se", "In", "Se"], "cell": [[4.0348, 0.0, 0.0], [-2.0174, 3.494239, 0.0], [0.0, 0.0, 20.217328]], "positions": [[0.0, 0.0, 7.0], [0.0, 2.329493, 8.199109], [0.0, 2.329493, 10.819109], [2.0174, 1.164746, 12.018218], [0.0, 0.0, 13.217328]]}, "relaxed": {"symbols": ["Se", "In", "Se", "In", "Se"], "cell": [[4.032916, 0.0, 0.0], [-2.016458, 3.492607, 0.0], [0.0, 0.0, 20.744168]], "positions": [[0.0, 0.0, 7.0], [-0.0, 2.328405, 8.237844], [-0.0, 2.328405, 10.748834], [2.016458, 1.164202, 12.42927], [0.0, 0.0, 13.744168]]}}, "second": {"name": "ZrSe2", "formula": "ZrSe2", "structure_type": "octahedra, like CdI₂", "edges_against_the_facing_vacuum_eV": {"r2SCAN": {"valence": -5.984, "conduction": -5.126}, "HSE06": {"valence": -6.212, "conduction": -4.981}, "HSE06_with_spin_orbit_shift": {"valence": -6.053, "conduction": -4.978}}, "edges_in_this_cell's_zone": ["Γ", "M"], "gap_eV": 1.075, "least_direct_gap_eV": 1.757, "vacuum_rise_from_far_to_facing_side_eV": -0.0, "before_relaxing": {"symbols": ["Se", "Zr", "Se"], "cell": [[3.8896, 0.0, 0.0], [-1.9448, 3.368492, 0.0], [0.0, 0.0, 17.069465]], "positions": [[0.0, 2.245662, 7.0], [0.0, 0.0, 8.534733], [1.9448, 1.122831, 10.069465]]}, "relaxed": {"symbols": ["Se", "Zr", "Se"], "cell": [[3.796468, 0.0, 0.0], [-1.898234, 3.287837, 0.0], [0.0, 0.0, 17.132523]], "positions": [[-0.0, 2.191892, 7.0], [-0.0, 0.0, 8.566262], [1.898234, 1.095946, 10.132523]]}}, "alignment": "type II, with electrons in ZrSe₂ and holes in In₂Se₃-tet, 0.60 eV apart", "barriers_from_first_into_second_eV": {"electron": -0.901, "hole": 0.472}, "stack": {"principal_strains": [[-0.01, -0.01], [0.0104, 0.0104]], "spacing_A": 3.441, "rigid_binding_meV_per_A2": 12.79, "rise_of_second_sheet_by_the_dipole_eV": 0.08, "before_relaxing": {"symbols": ["Se", "In", "Se", "In", "Se", "Se", "In", "Se", "In", "Se", "Se", "In", "Se", "In", "Se", "Se", "In", "Se", "In", "Se", "Se", "In", "Se", "In", "Se", "Se", "In", "Se", "In", "Se", "Se", "In", "Se", "In", "Se", "Se", "In", "Se", "In", "Se", "Se", "In", "Se", "In", "Se", "Se", "In", "Se", "In", "Se", "Se", "In", "Se", "In", "Se", "Se", "In", "Se", "In", "Se", "Se", "Zr", "Se", "Se", "Zr", "Se", "Se", "Zr", "Se", "Se", "Zr", "Se", "Se", "Zr", "Se", "Se", "Zr", "Se", "Se", "Zr", "Se", "Se", "Zr", "Se", "Se", "Zr", "Se", "Se", "Zr", "Se", "Se", "Zr", "Se", "Se", "Zr", "Se", "Se", "Zr", "Se"], "cell": [[13.830113, 0.0, 0.0], [6.915056, 11.977229, 0.0], [0.0, 0.0, 27.152691]], "positions": [[3.457528, 5.988615, 13.744168], [5.762547, 5.988615, 12.506324], [5.762547, 5.988615, 9.995334], [4.610037, 3.99241, 8.314898], [3.457528, 5.988615, 7.0], [6.915056, 7.98482, 13.744168], [9.220075, 7.98482, 12.506324], [9.220075, 7.98482, 9.995334], [8.067565, 5.988615, 8.314898], [6.915056, 7.98482, 7.0], [10.372584, 9.981024, 13.744168], [12.677603, 9.981024, 12.506324], [12.677603, 9.981024, 9.995334], [11.525093, 7.98482, 8.314898], [10.372584, 9.981024, 7.0], [0.0, 0.0, 13.744168], [2.305019, 0.0, 12.506324], [2.305019, 0.0, 9.995334], [8.067565, 9.981024, 8.314898], [0.0, 0.0, 7.0], [3.457528, 1.996205, 13.744168], [5.762547, 1.996205, 12.506324], [5.762547, 1.996205, 9.995334], [4.610037, 0.0, 8.314898], [3.457528, 1.996205, 7.0], [6.915056, 3.99241, 13.744168], [9.220075, 3.99241, 12.506324], [9.220075, 3.99241, 9.995334], [8.067566, 1.996205, 8.314898], [6.915056, 3.99241, 7.0], [10.372584, 5.988615, 13.744168], [12.677604, 5.988615, 12.506324], [12.677604, 5.988615, 9.995334], [11.525094, 3.99241, 8.314898], [10.372584, 5.988615, 7.0], [13.830113, 7.98482, 13.744168], [16.135132, 7.98482, 12.506324], [16.135132, 7.98482, 9.995334], [14.982622, 5.988615, 8.314898], [13.830113, 7.98482, 7.0], [17.287641, 9.981024, 13.744168], [5.762547, 9.981024, 12.506324], [5.762547, 9.981024, 9.995334], [4.610037, 7.98482, 8.314898], [17.287641, 9.981024, 7.0], [6.915057, 0.0, 13.744168], [9.220076, 0.0, 12.506324], [9.220076, 0.0, 9.995334], [14.982622, 9.981024, 8.314898], [6.915057, 0.0, 7.0], [10.372585, 1.996205, 13.744168], [12.677604, 1.996205, 12.506324], [12.677604, 1.996205, 9.995334], [11.525094, 0.0, 8.314898], [10.372585, 1.996205, 7.0], [13.830113, 3.99241, 13.744168], [2.305019, 3.99241, 12.506324], [2.305019, 3.99241, 9.995334], [1.152509, 1.996205, 8.314898], [13.830113, 3.99241, 7.0], [17.863605, 7.233494, 20.152691], [18.395532, 9.383253, 18.586429], [16.267822, 8.769036, 17.020168], [14.140112, 8.154819, 20.152691], [14.67204, 10.304579, 18.586429], [12.54433, 9.690361, 17.020168], [15.203968, 4.469518, 20.152691], [15.735895, 6.619277, 18.586429], [13.608185, 6.00506, 17.020168], [10.41662, 9.076144, 20.152691], [10.948548, 11.225904, 18.586429], [8.820838, 10.611687, 17.020168], [11.480476, 5.390843, 20.152691], [12.012403, 7.540603, 18.586429], [9.884693, 6.926385, 17.020168], [12.544331, 1.705542, 20.152691], [13.076258, 3.855301, 18.586429], [10.948548, 3.241084, 17.020168], [7.756983, 6.312168, 20.152691], [8.288911, 8.461928, 18.586429], [6.161201, 7.847711, 17.020168], [8.820839, 2.626867, 20.152691], [9.352766, 4.776627, 18.586429], [7.225056, 4.162409, 17.020168], [16.799749, 10.918795, 20.152691], [10.416621, 1.091325, 18.586429], [8.288911, 0.477108, 17.020168], [5.097346, 3.548192, 20.152691], [5.629274, 5.697952, 18.586429], [3.501564, 5.083735, 17.020168], [13.076257, 11.84012, 20.152691], [6.693129, 2.012651, 18.586429], [4.565419, 1.398433, 17.020168], [2.43771, 0.784216, 20.152691], [2.969637, 2.933976, 18.586429], [14.67204, 2.319759, 17.020168], [6.693128, 9.99747, 20.152691], [0.31, 0.17, 18.586429], [18.927459, 11.533012, 17.020168]]}, "relaxed": {"symbols": ["Se", "In", "Se", "In", "Se", "Se", "In", "Se", "In", "Se", "Se", "In", "Se", "In", "Se", "Se", "In", "Se", "In", "Se", "Se", "In", "Se", "In", "Se", "Se", "In", "Se", "In", "Se", "Se", "In", "Se", "In", "Se", "Se", "In", "Se", "In", "Se", "Se", "In", "Se", "In", "Se", "Se", "In", "Se", "In", "Se", "Se", "In", "Se", "In", "Se", "Se", "In", "Se", "In", "Se", "Se", "Zr", "Se", "Se", "Zr", "Se", "Se", "Zr", "Se", "Se", "Zr", "Se", "Se", "Zr", "Se", "Se", "Zr", "Se", "Se", "Zr", "Se", "Se", "Zr", "Se", "Se", "Zr", "Se", "Se", "Zr", "Se", "Se", "Zr", "Se", "Se", "Zr", "Se", "Se", "Zr", "Se"], "cell": [[13.830113, 0.0, 0.0], [6.915056, 11.977229, 0.0], [0.0, 0.0, 27.332293]], "positions": [[17.288728, 6.000236, 13.780186], [5.761274, 5.992349, 12.520551], [5.762507, 5.989559, 10.014309], [4.609565, 3.991906, 8.332293], [17.287305, 5.988666, 7.000276], [6.925721, 7.984793, 13.775896], [9.22751, 7.984851, 12.528049], [9.222395, 7.984356, 10.019143], [8.068268, 5.989069, 8.331827], [6.915291, 7.985295, 7.000587], [10.376769, 9.977805, 13.798334], [12.677432, 9.978575, 12.531924], [12.677762, 9.980314, 10.021995], [11.525166, 7.985111, 8.333388], [10.372606, 9.981536, 7.000316], [0.003118, 0.000416, 13.801789], [2.304048, -0.002036, 12.533698], [2.305483, -0.000556, 10.023114], [8.068007, 9.981182, 8.333604], [9.5e-05, 0.000282, 7.001185], [3.449684, 2.001909, 13.790055], [5.756775, 1.989718, 12.52651], [5.761075, 1.994903, 10.018362], [4.610453, -6e-06, 8.333465], [3.457017, 1.99625, 7.000669], [6.909176, 3.990517, 13.765228], [9.22398, 3.987875, 12.526334], [9.220266, 3.991162, 10.018119], [8.067628, 1.995815, 8.333101], [6.915068, 3.992219, 7.000453], [10.376735, 5.978457, 13.784707], [12.682263, 5.988898, 12.532006], [12.678678, 5.989131, 10.021795], [11.524903, 3.992575, 8.333645], [10.37276, 5.988473, 7.000221], [13.831674, 7.986585, 13.802153], [16.132477, 7.99113, 12.530348], [16.134487, 7.986661, 10.020659], [14.982327, 5.988903, 8.333453], [13.829984, 7.984731, 7.0], [17.29059, 9.984973, 13.79692], [5.762631, 9.985669, 12.531569], [5.762935, 9.981578, 10.021535], [18.439887, 7.984917, 8.333025], [17.287988, 9.981147, 7.000428], [6.906223, -0.002453, 13.794972], [9.217023, -0.001869, 12.531724], [9.218645, -0.000922, 10.021935], [14.982547, 9.980848, 8.333559], [6.915241, -0.00012, 7.000034], [10.36733, 1.988127, 13.79303], [12.678542, 1.995609, 12.535076], [12.677497, 1.996084, 10.024158], [11.525025, -0.000286, 8.333899], [10.372979, 1.995776, 7.00085], [13.828504, 3.994024, 13.800313], [2.301647, 3.994498, 12.530761], [2.304333, 3.993804, 10.020887], [14.982626, 1.996356, 8.333885], [13.829845, 3.99215, 7.000925], [17.857034, 7.235549, 20.329755], [18.391697, 9.385384, 18.783304], [16.264048, 8.763802, 17.224788], [14.138794, 8.154948, 20.324907], [14.672475, 10.305942, 18.775956], [12.544379, 9.691336, 17.219492], [15.202596, 4.468148, 20.326986], [15.735114, 6.618502, 18.776922], [13.607214, 6.005082, 17.22066], [10.417549, 9.078536, 20.327558], [10.948882, 11.223275, 18.779841], [8.817705, 10.613076, 17.22401], [11.483904, 5.394597, 20.327409], [12.014247, 7.542408, 18.777618], [9.879355, 6.934792, 17.238884], [12.545432, 1.705936, 20.32465], [13.079305, 3.857452, 18.781231], [10.951829, 3.250091, 17.23084], [7.758587, 6.315153, 20.332293], [8.286153, 8.463411, 18.785729], [6.151798, 7.845156, 17.245625], [8.824377, 2.623978, 20.329294], [9.356781, 4.776608, 18.786788], [7.230062, 4.165473, 17.252393], [16.797061, 10.918065, 20.326733], [10.418336, 1.092829, 18.781002], [8.296454, 0.479348, 17.227641], [5.096618, 3.543878, 20.330456], [5.630293, 5.698808, 18.79231], [3.503162, 5.073836, 17.242021], [13.079173, 11.836441, 20.32706], [6.692725, 2.011208, 18.783452], [4.5739, 1.393465, 17.232021], [2.436298, 0.780602, 20.32649], [2.96961, 2.929139, 18.784828], [14.673663, 2.317949, 17.22226], [6.689452, 10.002479, 20.327506], [0.310265, 0.170761, 18.775809], [18.923057, 11.531116, 17.222772]]}}, "notes_on_the_results": {"warnings": ["One barrier is too near zero for this method to settle the type of alignment."]}, "run_times": ["r²SCAN+rVV10 relaxation of a free sheet in VASP, on 8×8 k-points, 2 runs (3 to 5 atoms): 303 to 721 s each on 16 vCPUs (AMD EPYC, Intel Xeon).", "r²SCAN and HSE06 bands of a free sheet in VASP, on 12×12 k-points, 2 runs (3 to 5 atoms): 206 to 525 s each on 16 vCPUs (AMD EPYC, Intel Xeon).", "r²SCAN bands of a free sheet with spin–orbit coupling in VASP, on 24×24 k-points, 2 runs (3 to 5 atoms): 168 to 746 s each on 16 vCPUs (AMD EPYC).", "r²SCAN+rVV10 search for the stack's spacing in VASP, on 2×2 k-points (99 atoms): 3,705 s on 60 vCPUs (AMD EPYC).", "r²SCAN+rVV10 relaxation of the stack in VASP, on 2×2 k-points (99 atoms): 14,119 s on 60 vCPUs (AMD EPYC).", "r²SCAN+rVV10 energy and dipole of the stack in VASP, on 2×2 k-points (99 atoms): 6,091 s on 60 vCPUs (AMD EPYC).", "r²SCAN+rVV10 energy and dipole of the stack's lower sheet in VASP, on 2×2 k-points (60 atoms): 951 s on 60 vCPUs (AMD EPYC).", "r²SCAN+rVV10 energy and dipole of the stack's upper sheet in VASP, on 2×2 k-points (39 atoms): 770 s on 60 vCPUs (AMD EPYC)."]}